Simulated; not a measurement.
{"formula": "SrGa2As2O7", "space_group": "R32", "property": "point defect", "of": {"defect": "As on Ga's site"}, "method": {"name": "r²SCAN supercell at one k-point, searched from several starting structures in PBEsol, corrected for its size, and set against HSE06's band edges", "program": "VASP 6.6.1, with our DFT code for the band edges and the permittivity, and pydefect 0.10.1 for the correction"}, "notes": ["Charges from +2 to −4 were calculated, in a supercell of 48 atoms whose images lie 10.1 Å apart. There, at one mean-value k-point, away from Γ, VASP relaxed 27 defect structures with PBEsol, and then, with r²SCAN, the best at each charge that the defect held. A relaxation stops, often at its first step in the second functional, once it is predicted to gain under 4 meV more in the first or 8 meV in the second, and that gain is counted. One that runs out of steps may have up to 50 meV left. The size correction (after Kumagai and Oba) uses a static permittivity of 5.5 to 11.3 by axis.", "Only the nearest neighbours are listed, so longer bonds may be left out.", "The remaining notes are on the crystal's structure and ground state.", "The gap in r²SCAN is typically 20 to 30% too narrow, by our tests."], "caution": "Some of these results are doubtful; see the notes after them.", "values": {"stable_charges": null, "transition_levels": null, "formation_energy_with_fermi_level_at_valence_band_top_eV": null, "formation_energy_with_fermi_level_in_mid_gap_eV": null}, "structure": {"cell": {"a": 5.26, "c": 24.33}, "sites": [["Sr", "3a", 0, 0, 0], ["Ga", "6c", 0, 0, 0.4275], ["As", "6c", 0, 0, 0.231], ["O", "3b", 0, 0, 0.5], ["O", "18f", 0.0209, 0.4006, 0.9353]], "relaxed_in": "r²SCAN", "starting_structure": "a calculated one from the Open Quantum Materials Database"}, "ground_state": {"method": "r²SCAN", "program": "our DFT code", "energy_above_hull_meV_per_atom": 10, "magnetic_order": "none"}, "notes_on_the_results": {"notes": ["The perfect crystal gains by a distortion that a defect or a carrier set off in another calculation, so it is probably unstable at 0 K, and these numbers are for the undistorted form.", "The band edges are HSE06's, by our DFT code, 5.4 eV apart. Aligned by the mean electrostatic potential, HSE06's valence-band top lies 0.53 eV below r²SCAN's, and its conduction-band bottom 0.37 eV above r²SCAN's, whose gap is 4.48 eV with the supercell's settings. Unless it is said below, a deep level stays put while those edges move, so its depth changes by that edge's shift.", "The defect's levels aren't settled, since at a charge of −3 the whole cell rearranged. Started from the same rearrangement, the perfect supercell gains nothing that matters in PBEsol, so the rearrangement is the defect's own, and reaches too far for this cell.", "The study goes on without counting those runs of the defect, so none of the numbers below is settled. As the Fermi level rises through the gap, the defect's charge goes from +2 to 0, then −3, then −4. (+2/0) lies 1.83 eV above the valence-band top and 3.55 eV below the conduction-band bottom. It takes more than one electron at once (negative U), and there the charge +1 lies 0.43 eV higher. (0/−3) lies 4.12 eV above the valence-band top and 1.26 eV below the conduction-band bottom. It takes more than one electron at once (negative U), and there the charge −1 lies 0.19 eV higher and −2 lies 0.07 eV higher. (−3/−4) lies 4.56 eV above the valence-band top and 0.82 eV below the conduction-band bottom.", "At a charge of +2, it has 4 O at 1.66 to 1.71 Å, where Ga had 4 O at 1.76 to 1.86 Å. At a charge of 0, it has 3 O at 1.78 to 1.86 Å, where Ga had 4 O at 1.76 to 1.86 Å (of which 1 O is now 2.49 Å away), and lies 0.6 Å off the site, and 2 O atoms have moved 0.8 Å off their sites. At a charge of −3, with one unpaired electron and 56% of the atoms' spin on one As, it has 1 O at 1.75 Å, where Ga had 4 O at 1.76 to 1.86 Å (of which 3 O are now 3.19 to 3.36 Å away), and lies 1.0 Å off the site, and one O atom has moved 2.2 Å off its site. At a charge of −4, it has 1 O at 1.96 Å and 1 Ga at 2.32 Å, where Ga had 4 O at 1.76 to 1.86 Å (of which 3 O are now 3.27 to 3.81 Å away), and lies 1.5 Å off the site, and one O atom has moved 2.1 Å away from the defect's site.", "Formation energy, not settled: 0.78 eV with the Fermi level in mid-gap (−2.88 eV at the valence-band top and −3.81 eV at the conduction-band bottom), under the conditions of growth that favour the defect most, with chemical potentials, counted from the elements at 0 K, of 0.00 eV for As and −2.05 eV for Ga, in equilibrium with solid Ga₂O₃ from the Materials Project and solid As₂O₃ from the Materials Project. Under the conditions that favour it least, it costs 0.04 eV more. Where the energy is below zero, the defect would form until it had moved the Fermi level. These energies put the crystal 10 meV per atom above its competing phases of other formulas, which is within the functional's error, so it is taken as level with them, which narrows the chemical potentials' range or fixes them.", "At a charge of +2 the defect can capture an electron from the conduction-band bottom, which frees 3.12 eV. Its luminescence isn't settled, since its levels aren't, so these numbers are only for information. The atoms then move, by 6.6 amu^½ Å in mass-weighted distance, and give 1.83 eV to phonons, so the emission peaks at 1.29 eV. Of that relaxation, 0.42 eV is the correction for the cell's size, mostly for the ions' polarisation beyond it. The motion and its forces are only those within the cell. By the forces that set off that motion, the phonons' mean energy is 38 meV, and so the Huang–Rhys factor is 48. That makes the band 0.62 eV wide at half its height in the cold, and 0.79 eV at 300 K. The two states' parabolas cross 0.23 eV up, which is the classical barrier to capture without light. Any error in HSE06's gap passes into these energies. This capture is at the level (+2/+1), 2.26 eV above the valence-band top and 3.12 eV below the conduction-band bottom. That isn't among the levels above, since the state at a charge of +1 misses being stable by 0.43 eV where it comes nearest. In that state, with one unpaired electron and 86% of the atoms' spin on two O and one As, it has 4 O at 1.78 to 1.94 Å, where Ga had 4 O at 1.76 to 1.86 Å, and lies 0.4 Å off the site, and one O atom has moved 0.7 Å off its site.", "At a charge of 0, −2, −3 and −4 at least one starting structure didn't settle, or rearranged the whole cell, and is left out.", "These further numbers aren't settled. Another state at a charge of −3 isn't counted, since the whole cell rearranged. If it is counted, then by r²SCAN's own states, at +2, +1, 0, −1, −2, −3 and −4, (0/−3) lies 1.27 eV below the conduction-band bottom, and (−3/−4) lies 0.79 eV below the conduction-band bottom."], "on_the_method": {"known_error": "This sort of defect wasn't checked systematically, but donors' levels deeper than 0.1 eV were 0.4 eV from measured ones on average, and anion vacancies' 0.6 eV; formation energies were 0.5 eV off for Schottky and Frenkel pairs, nearly all in halides, and a like calculation of neutral oxygen vacancies was 0.8 eV off."}}, "run_times": {"this_property": ["Our DFT code, r²SCAN single point (12 atoms, 49 k-points): 8 s on 4 vCPUs (AMD EPYC).", "Our DFT code, HSE06 single point with band energies (12 atoms, 36 k-points, bands at 2 k-points): 37 s on 16 vCPUs (AMD EPYC).", "Our DFT code, r²SCAN single point with band energies (12 atoms, 108 k-points, bands at 4 k-points): 11 s on 4 vCPUs (AMD EPYC).", "Our DFT code, r²SCAN DFPT Γ-point phonons, permittivity and Born charges with their ground state (12 atoms, 49 k-points, further k-points of its own for the field's response): 16 s on 16 vCPUs (AMD EPYC).", "pydefect, finite-size charge corrections, 31 runs: 2 to 4 s each on 4 vCPUs (AMD EPYC), summing to 90 s.", "Its runs, timed or not, include those on the perfect crystal, and any on an element, but not those behind its hull of competing phases."]}}